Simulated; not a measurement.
{"formula": "Mg2(BO3)F", "space_group": "Pnma", "property": "orbital make-up of the electronic states", "method": {"name": "r²SCAN, with Löwdin's projections of the states", "program": "our DFT code", "known_error": "In our tests on 61 crystals, our DFT code and VASP agreed within 0.05 eV on a centre and 1 point on a share nine times in ten, but another choice of orbitals often changes a share by 10 to 60% of itself, and typically moves a centre by 0.1 eV, or by 0.3 for an early metal's d and 0.7 for a metal's p."}, "notes": ["Our DFT code projects the states on free atoms' orbitals, made orthogonal by Löwdin's method, and our own script averages over energy, so counts and shares are approximate.", "A shell's centre is the mean energy of the middle 80% of its filled states, over all its element's atoms, and its marks are the means around their 10% and 90% points. Its count includes its share of the bonds, so a formally empty shell has one too.", "What a shell has below the lowest energy that is counted, as in the 2s bands of N, O and F, is left out, so its count can be short.", "Energies are from the valence-band top, and states are counted down to −12 eV. A shell may have gaps between its marks, so its centre is a mean and needn't be a level. Weight in a distant band can pull a mark far out, and the centre too.", "The shares of the highest filled and the lowest empty state are means over any states that are degenerate with them. Those within 0.3 eV can differ, since a flatter band nearby can outweigh that state.", "The remaining notes are on the crystal's structure and ground state.", "The gap in r²SCAN is typically 20 to 30% too narrow, by our tests."], "caution": "Some of these results are doubtful; see the notes after them.", "values": {"filled_shells": {"B 2p": {"electrons_per_atom": 1.0, "centre_eV": -4.4, "lower_mark_eV": -5.7, "upper_mark_eV": -2.9}, "O 2p": {"electrons_per_atom": 5.2, "centre_eV": -2.74, "lower_mark_eV": -5.8, "upper_mark_eV": -0.5}, "F 2p": {"electrons_per_atom": 5.8, "centre_eV": -4.91, "lower_mark_eV": -6.0, "upper_mark_eV": -3.8}}, "shares_within_0.3_eV_of_the_valence_band_top_percent": {"O 2p": 97, "F 2p": 1, "the rest": 2}, "shares_within_0.3_eV_of_the_conduction_band_bottom_percent": {"O 2p": 2, "the rest": 98}, "shares_of_the_highest_filled_state_percent": {"O 2p": 98, "the rest": 1}, "shares_of_the_lowest_empty_state_percent": {"the rest": 100}}, "structure": {"cell": {"a": 9.328, "b": 3.091, "c": 9.41}, "sites": [["Mg", "4c", 0.1017, 0.25, 0.1813], ["Mg", "4c", 0.1345, 0.25, 0.57], ["B", "4c", 0.173, 0.25, 0.87], ["O", "4c", 0.0285, 0.25, 0.8571], ["O", "4c", 0.2387, 0.25, 0.0025], ["O", "4c", 0.2569, 0.25, 0.7483], ["F", "4c", 0.0081, 0.25, 0.39]], "relaxed_in": "r²SCAN", "starting_structure": "a measured one from the Crystallography Open Database"}, "ground_state": {"method": "r²SCAN", "program": "our DFT code", "energy_above_hull_meV_per_atom": 4, "magnetic_order": "none"}, "notes_on_the_results": {"notes": ["The rest of the states lies in shells that aren't named, such as most elements' outer s, or in no orbital, as between the atoms. At the conduction-band bottom it is so large that the named shells are a poor description. Most metals' empty p shells aren't projected on, so their neighbours' counts and shares take in part of that weight."]}, "run_times": {"this_property": ["Our DFT code, r²SCAN single point with density of states (28 atoms, 72 k-points, 648-point k-mesh for the density of states): 26 s on 16 vCPUs (AMD EPYC)."]}}